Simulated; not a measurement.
{"formula": "V2O5", "space_group": "C2/c", "property": "dielectric response", "method": {"name": "r²SCAN perturbation theory, at 0 K", "program": "dft", "known_error": "In our tests against measurements, in r²SCAN, electronic permittivities over 5, in transition metals' compounds, were typically 16% too high (12 crystals), and static ones over 40 were from 6 to 130% too high, the largest worst (8, mostly measured at room temperature)."}, "notes": ["The indices and the reflectance, at normal incidence, hold well below the gap and above the vibrations, and the polarisability is by Clausius and Mossotti's relation. A single permittivity is a mean over directions, and the single index and the reflectance follow from the mean electronic permittivity. The principal indices are listed lowest first, and the birefringence is their spread.", "Tensors have x along a and y in the plane of a and b, and a Born tensor is that of the atom at its site's listed position, with a row for each direction of the field. An element's sites are numbered in the structure's order.", "The listed frequencies are harmonic, at Γ and transverse, with each degenerate set given once. Stability away from Γ wasn't calculated.", "The remaining notes are on the crystal's structure and ground state.", "A real form can lie above another if it is made at high pressure or temperature. DFT can also misrank two forms, as r²SCAN puts rutile above anatase, and hcp Co above bcc.", "The gap in r²SCAN is typically 20 to 30% too narrow, by our tests."], "caution": "The crystal's structure or ground state is in some doubt; see the notes after the results.", "values": {"static_permittivity": 92.3, "electronic_permittivity": 7.94, "ionic_permittivity": 84.4, "refractive_index": 2.82, "principal_refractive_indices": [2.39, 2.766, 3.233], "birefringence": 0.843, "reflectance_below_the_gap": 0.227, "electronic_polarisability_Å3_per_formula_unit": 11.9, "static_permittivity_tensor": [[229, 0, -46.8], [0, 27.2, 0], [-46.8, 0, 20.9]], "electronic_permittivity_tensor": [[10.1, 0, -1.23], [0, 7.65, 0], [-1.23, 0, 6.06]], "born_charges_e": [{"site": "V", "mean": 6.71, "tensor": [[8.61, 0.48, -1.01], [-0.46, 6.7, -0.42], [-1.19, 0.23, 4.81]]}, {"site": "O1", "mean": -3.25, "tensor": [[-8.04, 0, 0.3], [0, -0.84, 0], [0.8, 0, -0.87]]}, {"site": "O2", "mean": -2.05, "tensor": [[-1.06, -0.72, 0.65], [-0.26, -2.45, 1.84], [0.3, 1.75, -2.63]]}, {"site": "O3", "mean": -3.03, "tensor": [[-3.52, -2.5, 0.2], [-1.95, -3.83, 1.2], [0.5, 0.82, -1.74]]}], "infrared_active_frequencies_cm-1": [146, 238, 269, 276, 292, 334, 341, 379, 409, 412, 443, 460, 503, 516, 560, 811, 897, 947], "permittivity_that_each_adds": [70.6, 2.86, 0.04, 0.03, 2.09, 0.4, 0.01, 1.07, 0.85, 0.64, 1.18, 0.3, 1.25, 1.4, 0.97, 0.09, 0.4, 0.15], "other_optical_frequencies_cm-1": [103, 149, 208, 217, 231, 247, 292, 303, 333, 343, 389, 412, 443, 447, 472, 526, 555, 660, 702, 897, 966], "highest_polar_longitudinal_frequency_cm-1": 1008}, "measured": ["Measured on V2O5 (Pmmn): electronic permittivity 4.", "Measured on V2O5 (layered V2O5 (PDF 41-1426), Pmmn): highest zone-centre phonon 996 cm⁻¹ (powder, operando Raman spectroscopy).", "Measured on V2O5 (Pmmn): refractive index 2.42.", "Measured on V2O5 (Pmmn): static permittivity 13.84.", "Measured on V2O5 (Pmmn): static permittivity 14."], "structure": {"cell": {"a": 11.847, "b": 4.647, "c": 5.344, "beta": 103.82}, "sites": [["V", "8f", 0.1413, 0.239, 0.2401], ["O", "4e", 0, 0.1146, 0.25], ["O", "8f", 0.1094, 0.4378, 0.9822], ["O", "8f", 0.2039, 0.0679, 0.6327]], "relaxed_in": "r²SCAN", "starting_structure": "a calculated one from the Materials Project"}, "ground_state": {"method": "r²SCAN", "program": "dft", "energy_above_hull_meV_per_atom": 49, "magnetic_order": "none"}, "notes_on_the_results": {"notes": ["Of the 84.4 that the ions add to the mean permittivity, 70.6 comes from the vibration at 146 cm⁻¹ (kinetic energy 61% O and 39% V). The polar vibrations' mean frequency, weighted by what each adds and taken over inverse squares, is 157 cm⁻¹.", "The lowest optical vibration's kinetic energy is 92% V, and the highest one's 89% O and 11% V.", "The structure's symmetry forbids piezoelectricity.", "The remaining notes are on the crystal's structure and ground state.", "The crystal lies 49 meV per atom above another structure of this formula, one from our own calculations in space group P4/n."]}, "run_times": {"this_property": ["r²SCAN DFPT Γ-point phonons, permittivity and Born charges with their ground state (14 atoms, 120 k-points, further k-points of its own for the field's response): 29 s on 16 vCPUs (AMD EPYC).", "r²SCAN DFPT Γ-point phonons with their ground state (14 atoms, 420 k-points): 61 s on 16 vCPUs (AMD EPYC).", "Together these used 24 vCPU-minutes."]}}